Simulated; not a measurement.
{"fragment": "Ta(N(CH3)2)2(NH3)", "formula": "TaC4H15N3", "face": "ε-TaN(10-11)", "about": "Part of a network of reactions for the thermal atomic layer deposition of TaN on itself. The slab was cut from the crystal at rev-vdW-DF2's lattice (a = 5.210, c = 2.913 Å), and is 9.2 Å thick, with its lowest 58% of atoms held and N outermost. In rev-vdW-DF2 it had the lowest surface energy of 12 endings with the film's own formula, of 4 low-index faces that aren't polar, each in its smallest cell. In rev-vdW-DF2's tests of this slab with Cl, CO and an adatom, a finer k-mesh than the energies' moved an energy of adsorption by up to 0.02 eV (0.7%), a wider cell (where the site was the same) by 0.006 eV (0.3%), and more held layers by 0.03 eV (1.1%), where the percentages are of those energies' mean size. Vibrations are taken on a rigid slab, so by the reduced mass the stretch of a bond to one of its N, other than H's, can be a quarter or more too low. The film is taken to be this form of the crystal, though it may grow in another, or be amorphous.", "method": "Plane-wave PAW DFT. rev-vdW-DF2 made the structures and vibrations, from starts that learned potentials proposed, and r²SCAN+rVV10, optB88-vdW and RPBE are single points on those structures. optB88-vdW is close kin to rev-vdW-DF2, so their agreement shows little, and RPBE has no dispersion, so it binds large fragments too weakly. A star marks what is adsorbed. Each fragment is alone in its cell on a clean face, where a film that grows is crowded and rough. Energies are electronic, with no zero-point energy unless they say so. The slab is Ta48N48, with its lowest 56 atoms held, in a cell of 1.12 nm² by 27.5 Å, with a dipole correction. Its k-mesh is 2×2 shifted for structures and 3×3 shifted for energies, which are extrapolated from a Gaussian smearing of 0.2 eV. Each energy had a search for lower electronic states. rev-vdW-DF2's also tested for a magnet, and the other methods have spin only where it found one. Free molecules and solids were relaxed in rev-vdW-DF2 too, in cells and meshes of their own, and each method has one cutoff for them and the slab. Atoms count as bonded within 1.22 times the sum of their covalent radii plus 0.1 Å, and hollows of different stacking aren't told apart. Wavenumbers are with the slab held still, so by the reduced mass the stretch of a bond to one of its atoms is too low, by up to about half where that atom is much the lighter.", "search": "The learned potential PET-MAD relaxed 112 starts, which were made by docking it at random sites. It then tried 96 changes to the lowest. Another learned potential relaxed 144 more starts. DFT relaxed 3 of the proposed structures.", "known_errors": ["Against 9 binding energies of H, O and small molecules on Ru, Rh and Ir, derived from measurements, the mean absolute error was 0.33 eV (29% of the mean size) in rev-vdW-DF2, 0.49 (43%) in r²SCAN+rVV10, 0.33 (29%) in optB88-vdW and 0.29 (25%) in RPBE. In rev-vdW-DF2, all of them were too strong. RPBE's error is mostly that of NH₃ and two alkanes, which it binds too weakly or not at all. In rev-vdW-DF2, 7 differences between them of over 0.2 eV (0.61 on average) were 25% off, and 100% had the right sign. So rev-vdW-DF2 missed our pass mark (0.2 eV and 25%, with differences under 50% off and 85% right in sign). Trends between faces are barely tested. No measured case had a halogen, a precursor or a large ligand, or was on Mo or a compound.", "In all 26 whole reactions that were checked against tabulated enthalpies (of metal halides, carbonyls and RuO₄), all four methods put the way from the gaseous precursor to the film too far uphill, by a mean 1.6 to 1.9 eV a molecule (47% to 57% of the mean size). Their spread doesn't show this error, and how it's shared among the steps is unknown.", "A random 75 early fragments were searched again, about three times as hard and from another seed. In rev-vdW-DF2 that found a state over 0.1 eV lower (3% of a mean formation energy) in 6 of them, by at most 0.8 eV. The larger ones among them had had about 50 to 65 starts on PET-MAD, where later ones have 112."], "first_starts_that_became_something_else_on_PET-MAD": {"Ta(N(CH3)2)2* + NH3*": 10, "Ta(N(CH3)2)(NH3)* + N(CH3)2*": 4, "Ta(N(CH3)2)2(NH2)* + H*": 1}, "formation_energy_eV": {"reaction": "Ta(solid) + 4 CH4(g) + 3 NH3(g) → Ta(N(CH3)2)2(NH3)* + 5 H2(g)", "rev-vdW-DF2": -0.04, "r²SCAN+rVV10": 0.08, "optB88-vdW": -0.33, "RPBE": 3.06, "range": "3.39 eV, 386% of their mean size (0.41 eV without RPBE)", "signs": "differ"}, "in_rev-vdW-DF2": {"bonded": "Ta to 1 N and 4 Ta; N to 1 Ta (×2)", "bonds_to_the_slab_Å": {"Ta1–N(s)": [2.19], "Ta1–Ta(s)": [2.71, 3.02, 3.11, 3.23], "N6–Ta(s)": [2.21], "N15–Ta(s)": [2.22]}, "own_bonds_Å": {"Ta1–C2": 2.63, "Ta1–H4": 2.15, "C2–H4": 1.14, "Ta1–N6": 2.25, "C2–N6": 1.47, "N6–C7": 1.48, "Ta1–N15": 2.2, "C11–N15": 1.48, "N15–C16": 1.48, "Ta1–N20": 2.25}, "bader_charge_e": 0.06, "bader_charges_e": {"Ta1": 1.21, "C2": 0.28, "N6": -1.17, "C7": 0.3, "C11": 0.26, "N15": -1.18, "C16": 0.3, "N20": -1.1}, "work_function_eV": {"clean": 4.28, "with_it": 2.77}, "d_band_centre_of_the_bonded_atoms_when_clean_eV": 0.9, "largest_move_of_a_slab_atom_Å": 0.21, "wavenumbers_cm-1": "81 87 107 115 131 136 142 161 169 176 180 200 222 238 269 278 290 304 312 323 370 399 431 491 511 603 673 880 887 1009 1013 1063 1077 1087 1098 1116 1126 1170 1192 1208 1303 1373 1380 1406 1417 1422 1425 1431 1434 1441 1461 1511 1541 1566 2575 2824 2870 2873 2916 2928 2941 2953 2995 3011 3015 3016 3096 3317 3398", "poses_and_their_eV_above_it_on_the_structures_mesh": [["Ta to 1 N and 4 Ta; N to 1 Ta (×2)", 0.0], ["Ta to 1 N and 4 Ta; N to 1 Ta (×2)", 0.2], ["Ta to 2 N and 4 Ta; N to 1 Ta", 0.21]], "structure_Å": "Ta1 0.00 0.00 1.23; C2 -1.73 1.64 2.34; H3 -1.75 1.85 3.42; H4 -1.82 0.51 2.25; H5 -2.64 2.01 1.85; N6 -0.49 2.14 1.73; C7 0.23 2.99 2.71; H8 -0.38 3.87 2.96; H9 1.16 3.36 2.26; H10 0.44 2.43 3.64; C11 0.01 -2.55 2.65; H12 1.04 -2.61 2.27; H13 -0.01 -1.96 3.59; H14 -0.32 -3.58 2.89; N15 -0.90 -1.96 1.64; C16 -2.27 -2.07 2.18; H17 -2.56 -3.13 2.28; H18 -3.00 -1.60 1.51; H19 -2.33 -1.60 3.18; N20 2.02 0.59 2.04; H21 2.70 0.15 1.37; H22 2.23 1.60 2.06; H23 2.22 0.21 2.97; Ta(s) 0.94 0.11 -1.30; Ta(s) -2.47 0.10 -0.86; Ta(s) -0.40 -2.46 -0.47; Ta(s) -0.36 2.61 -0.42; N(s) 1.31 -1.40 0.18"}, "run_times": ["a search for a fragment's poses with the learned potential PET-MAD (119 atoms): 1,361 s on 16 vCPUs (AMD EPYC).", "relaxations with a learned potential, and not DFT (119 atoms): 45 s on one shared H100.", "rev-vdW-DF2 relaxation of a slab, 4 runs (96 to 119 atoms): 72 to 906 s each on 16 vCPUs (AMD EPYC, Intel Xeon).", "rev-vdW-DF2 single point on a slab, with a search for lower electronic states, 3 runs (96 to 119 atoms): 88 to 2,197 s each on 16 vCPUs (AMD EPYC, Intel Xeon).", "r²SCAN+rVV10 single point on a slab, with a search for lower electronic states, 2 runs (96 to 119 atoms): 280 to 355 s each on 16 vCPUs (AMD EPYC).", "optB88-vdW single point on a slab, with a search for lower electronic states, 2 runs (96 to 119 atoms): 127 to 159 s each on 16 vCPUs (Intel Xeon).", "RPBE single point on a slab, with a search for lower electronic states, 2 runs (96 to 119 atoms): 103 to 105 s each on 16 vCPUs (AMD EPYC, Intel Xeon).", "rev-vdW-DF2 force constants of an adsorbate by finite differences in the DFT code, 4 runs (119 atoms): 982 to 2,133 s each on 16 vCPUs (AMD EPYC, Intel Xeon)."]}